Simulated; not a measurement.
{"formula": "BaYCuS3", "space_group": "Cmcm", "property": "orbital make-up of the electronic states", "method": {"name": "r²SCAN, with Löwdin's projections of the states", "program": "our DFT code", "known_error": "In our tests on 61 crystals, our DFT code and VASP agreed within 0.05 eV on a centre and 1 point on a share nine times in ten, but another choice of orbitals often changes a share by 10 to 60% of itself, and typically moves a centre by 0.1 eV, or by 0.3 for an early metal's d and 0.7 for a metal's p."}, "notes": ["Our DFT code projects the states on free atoms' orbitals, made orthogonal by Löwdin's method, and our own script averages over energy, so counts and shares are approximate.", "A shell's centre is the mean energy of the middle 80% of its filled states, over all its element's atoms, and its marks are the means around their 10% and 90% points. Its count includes its share of the bonds, so a formally empty shell has one too.", "Energies are from the valence-band top, and states are counted down to −12 eV, or −17 for Ba 5p, Y 4d and S 3p. A shell may have gaps between its marks, so its centre is a mean and needn't be a level. Weight in a distant band can pull a mark far out, and the centre too.", "The shares of the highest filled and the lowest empty state are means over any states that are degenerate with them. Those within 0.3 eV can differ, since a flatter band nearby can outweigh that state.", "The rest of the states lies in shells that aren't named, such as most elements' outer s, or in no orbital, as between the atoms. Most metals' empty p shells aren't projected on, so their neighbours' counts and shares take in part of that weight.", "The empty d shell of Ba is projected on for the shares, and not for the counts.", "The d shells of Ba and Y are wide enough to take in part of the neighbours' states, so their weight in the filled states can be too high.", "These states are calculated without spin–orbit coupling, which would split Ba 5p.", "The remaining notes are on the crystal's structure and ground state.", "r²SCAN puts Cu's and Ag's filled d levels too high, so such a compound's gap is typically 0.6 to 1.1 eV too narrow, and can close."], "structure": {"cell": {"a": 4.012, "b": 13.525, "c": 10.241}, "sites": [["Ba", "4c", 0, 0.256, 0.25], ["Y", "4a", 0, 0, 0], ["Cu", "4c", 0, 0.5321, 0.25], ["S", "4c", 0, 0.9346, 0.25], ["S", "8f", 0, 0.3687, 0.5644]], "relaxed_in": "r²SCAN", "starting_structure": "a calculated one from the Open Quantum Materials Database"}, "values": {"filled_shells": {"Ba 5p": {"electrons_per_atom": 6.0, "centre_eV": -12.84, "lower_mark_eV": -13.7, "upper_mark_eV": -11.9}, "Y 4d": {"electrons_per_atom": 1.9, "centre_eV": null, "lower_mark_eV": null, "upper_mark_eV": -1.1}, "Cu 3d": {"electrons_per_atom": 9.7, "centre_eV": -1.75, "lower_mark_eV": -3.4, "upper_mark_eV": -0.5}, "S 3p": {"electrons_per_atom": 5.0, "centre_eV": -2.82, "lower_mark_eV": -4.3, "upper_mark_eV": -0.8}}, "shares_within_0.3_eV_of_the_valence_band_top_percent": {"S 3p": 50, "Cu 3d": 44, "Ba 5d": 2, "Y 4d": 2, "the rest": 2}, "shares_within_0.3_eV_of_the_conduction_band_bottom_percent": {"Y 4d": 44, "Ba 5d": 39, "S 3p": 6, "Cu 3d": 5, "the rest": 6}, "shares_of_the_highest_filled_state_percent": {"S 3p": 57, "Cu 3d": 41, "Ba 5d": 1, "the rest": 1}, "shares_of_the_lowest_empty_state_percent": {"Y 4d": 43, "Ba 5d": 39, "Cu 3d": 7, "S 3p": 5, "the rest": 6}}, "ground_state": {"method": "r²SCAN", "program": "our DFT code", "energy_above_hull_meV_per_atom": 0, "magnetic_order": "none"}, "notes_on_the_results": {"notes": ["Part of Y 4d lies far down, among the s bands, which pull its lower mark down to −12.4 eV, and can pull its centre too, which comes out at −3.94 eV, so neither is given as a value.", "The highest energy at which Ba 5p holds most of the states is −12.37 eV, with no empty range between that and the next filled states.", "The remaining notes are on the crystal's structure and ground state.", "The crystal's relaxation began in space group Pnma with 24 atoms in the primitive cell, and ended within 0.03 Å of the higher symmetry of space group Cmcm."]}, "run_times": {"this_property": ["Our DFT code, r²SCAN single point with density of states, 2 runs (12 atoms, 147 k-points, 1,350-point k-mesh for the density of states): 32 to 35 s each on 16 vCPUs (AMD EPYC).", "Of these, the runs added for the analysis of the shells (methods run: r²SCAN) used 8.5 vCPU-minutes.", "Of these, the runs added for the analysis of the band edges (methods run: r²SCAN) used 9.3 vCPU-minutes.", "A calculation may also rest on runs that weren't added for it."]}}